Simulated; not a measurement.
{"formula": "PtS", "space_group": "P4_2/m", "property": "lattice thermal conductivity", "of": {"temperature_K": 300}, "method": {"name": "the phonons' Boltzmann equation with three-phonon, four-phonon and isotope scattering, and wave-like tunnelling between branches, on forces from r²SCAN", "program": "The DFT code, phono3py 4.13 and FourPhonon 1.3, with our own scripts for the force constants", "known_error": "In our test of r²SCAN near 300 K on 44 crystals that are bonded in three dimensions, it lay typically 13% above single crystals' measured values and 50% above polycrystals', and one in ten was off by a factor of 2."}, "notes": ["The conductivity is a mean over directions, for the perfect lattice as it is at 0 K, whether or not that survives to this temperature.", "The force constants were fitted to the forces in 86 randomly displaced supercells, with Born charges found by perturbation theory with r²SCAN.", "The strongest bonds set the cubic forces' share, which says little of a loosely held atom.", "The carriers' medians are weighted by the heat that each mode carries, and that of the free path needn't be the product of the other two. These medians follow whichever modes still carry the heat, so more scattering can raise them.", "Branches are counted from the lowest at each wavevector.", "The phonons' mesh has 567 wavevectors, and a listed mode's share of the heat is that of all its equivalent wavevectors together. The modes nearest Γ also stand for the longer waves that the mesh misses, so their shares, and those of the lowest frequencies, depend on the mesh. The four-phonon rates are sampled at random, so the lifetime and share of a mode that is scattered mostly that way can be far off.", "The grains' walls are taken to scatter every phonon. The values by axis within one grain have the bulk crystal's tunnelling.", "An element's sites are numbered in the order in which the structure lists them.", "Wavevectors q are in the reciprocal axes of the conventional cell.", "The values leave out spin–orbit coupling.", "The remaining notes are on the crystal's structure and ground state.", "A real form can lie above another if it is made at high pressure or temperature. DFT can also misrank two forms, as r²SCAN puts rutile above anatase, and hcp Co above bcc."], "caution": "The crystal's structure or ground state is in some doubt; see the notes after the results.", "values": {"conductivity_W_per_m_K": 32, "conductivity_by_axis_W_per_m_K": {"a": 33, "b": 33, "c": 31}, "isotopically_pure_conductivity_W_per_m_K": 35, "conductivity_in_100_nm_grains_W_per_m_K": 13, "conductivity_by_axis_within_one_100_nm_grain_W_per_m_K": {"a": 13, "b": 13, "c": 12}, "frequency_below_which_heat_is_carried_in_100_nm_grains_cm-1": {"50%": 88, "90%": 139}, "percent_of_heat_by_the_lowest_three_branches_in_100_nm_grains": 39, "lattice_thermal_diffusivity_mm2_per_s": 15, "isochoric_heat_capacity_MJ_per_m3_K": 2.1, "heat_carriers": {"median_free_path_nm": 150, "median_speed_km_per_s": 2.1, "median_lifetime_ps": 89, "percent_of_heat_capacity_that_carries_half_the_heat": 2.6}, "frequency_below_which_heat_is_carried_cm-1": {"50%": 62, "90%": 128}, "percent_of_heat_by_frequency_cm-1": {"0 to 20": 10, "20 to 40": 18, "40 to 60": 20, "60 to 80": 14, "80 to 100": 13, "100 to 120": 12, "120 to 140": 9, "over 140": 5}, "percent_of_heat_by_branch": {"1": 25, "2": 19, "3": 16, "4": 4, "5": 3, "6": 3, "7 to 48": 31}, "modes_that_carry_the_most_heat": [{"branch": 1, "at": "q = (1/9, 0, 0)", "equivalent_wavevectors": 4, "frequency_cm-1": 13, "speed_km_per_s": 2.2, "lifetime_ps": 1100, "percent_of_heat": 2.9}, {"branch": 2, "at": "q = (1/9, 0, 0)", "equivalent_wavevectors": 4, "frequency_cm-1": 14, "speed_km_per_s": 3.0, "lifetime_ps": 490, "percent_of_heat": 2.4}, {"branch": 3, "at": "q = (1/9, 0, 1/7)", "equivalent_wavevectors": 8, "frequency_cm-1": 42, "speed_km_per_s": 4.4, "lifetime_ps": 96, "percent_of_heat": 2.1}, {"branch": 1, "at": "q = (1/9, 0, 1/7)", "equivalent_wavevectors": 8, "frequency_cm-1": 21, "speed_km_per_s": 2.4, "lifetime_ps": 320, "percent_of_heat": 2.0}, {"branch": 3, "at": "q = (1/9, 0, 0)", "equivalent_wavevectors": 4, "frequency_cm-1": 27, "speed_km_per_s": 4.6, "lifetime_ps": 160, "percent_of_heat": 1.8}, {"branch": 3, "at": "q = (1/9, 1/9, 1/7)", "equivalent_wavevectors": 8, "frequency_cm-1": 49, "speed_km_per_s": 4.3, "lifetime_ps": 92, "percent_of_heat": 1.7}, {"branch": 2, "at": "q = (0, 0, 1/7)", "equivalent_wavevectors": 2, "frequency_cm-1": 16, "speed_km_per_s": 2.2, "lifetime_ps": 810, "percent_of_heat": 1.5}, {"branch": 1, "at": "q = (0, 0, 1/7)", "equivalent_wavevectors": 2, "frequency_cm-1": 16, "speed_km_per_s": 2.2, "lifetime_ps": 810, "percent_of_heat": 1.5}], "heat_capacity_weighted_anharmonic_linewidth_percent_of_frequency": 0.15, "cubic_forces_at_classical_thermal_displacements_percent_of_harmonic": 12, "four_phonon_percent_of_heat_carrying_phonons_scattering": 17, "tunnelling_percent_of_conductivity": 0}, "structure": {"cell": {"a": 6.45, "c": 6.616}, "sites": [["Pt", "2c", 0, 0.5, 0], ["Pt", "2e", 0, 0, 0.25], ["Pt", "4j", 0.4709, 0.2556, 0], ["S", "8k", 0.1937, 0.3072, 0.2269]], "relaxed_in": "r²SCAN", "starting_structure": "a calculated one from the Materials Project"}, "ground_state": {"method": "r²SCAN", "program": "dft", "energy_above_hull_meV_per_atom": 36, "magnetic_order": "none"}, "notes_on_the_results": {"notes": ["The conductivity would be 30% higher without four-phonon scattering, and 2% lower in the relaxation-time approximation.", "Our own correction for the longest sound waves, which phono3py's mesh samples poorly, gives 9% of the conductivity.", "By the fitted force constants, the lowest optical mode at Γ is 78 cm⁻¹, with 99% of its kinetic energy on Pt (53% on Pt3 and 46% on Pt2); and the lowest mode of the waves that double the cell, at Z, is 47 cm⁻¹, moving the atoms mostly perpendicular to c, with 82% of its kinetic energy on Pt (38% on Pt3 and 26% on Pt2) and 18% on S.", "A separate calculation of its harmonic spectrum, by frozen waves, found no imaginary mode at its own wavevectors.", "The remaining notes are on the crystal's structure and ground state.", "The crystal lies 36 meV per atom above another structure of this formula, a measured one (COD 1011334) in space group P4_2/mmc.", "In r²SCAN, a gap as narrow as this crystal's is often half the real one, or less."]}, "run_times": {"this_property": ["Drawing of randomly displaced supercells: 2 s on 4 vCPUs (Intel Xeon).", "r²SCAN single point, 90 runs: from 24 s (48 atoms, 3×3×3 k-mesh) to 1.8 min (80 atoms, 36 k-points) on 16 vCPUs (AMD EPYC), summing to 70 min.", "r²SCAN DFPT permittivity and Born charges with their ground state (16 atoms, 128 k-points, further k-points of its own for the field's response): 70 s on 16 vCPUs (AMD EPYC).", "phono3py and FourPhonon, phonon Boltzmann transport with three-phonon scattering and randomly sampled four-phonon processes, after a fit of force constants to given forces (16 atoms, 567 three-phonon q-points): 5.0 min on 16 vCPUs (AMD EPYC).", "Together these used 20 vCPU-hours."]}}